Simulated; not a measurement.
{"formula": "BaGdAgTe2Se", "space_group": "Cmcm", "property": "relaxed structure and formation energy", "method": {"name": "r²SCAN+rVV10", "program": "dft"}, "notes": ["A learned potential took the relaxation's first steps, and DFT finished it. No distortion of lower symmetry was looked for, except any that an order of spins or orbitals brings, so the crystal may be unstable against one.", "The values with spin–orbit coupling rest on a further run, with no atom moved and the spins started along c. All the others leave it out.", "The hull is built from a list of measured and predicted phases of these elements, in the same method. Most of those were relaxed by a learned potential and then loosely by DFT, which in a few left the potential's cell as it was.", "In our tests the cohesive energies of 22 transition metals missed by 0.4 eV per atom on average, and a compound carries its elements' errors in proportion.", "Our list of phases has no other structure of this formula, so none was compared.", "Its gap is called direct or indirect in the zone of the magnetic cell, which is twice as large as the crystal's primitive cell and folds its bands.", "Without spin–orbit coupling, a narrow gap in r²SCAN+rVV10 of a compound of Sb, Te, Hg or Tl can be too wide as well as too narrow.", "With spin–orbit coupling a gap in r²SCAN+rVV10 is usually too narrow, so it needn't be nearer the real one than the gap without.", "r²SCAN+rVV10 can choose the wrong magnetic order, or give one to a crystal that really has none."], "caution": "Some of these results are doubtful; see the notes after them.", "structure": {"cell": {"a": 4.47, "b": 14.803, "c": 10.985}, "sites": [["Ag", "4c", 0, 0.4738, 0.25], ["Ba", "4c", 0, 0.7372, 0.25], ["Gd", "4a", 0, 0, 0], ["Te", "8f", 0, 0.3575, 0.0526], ["Se", "4c", 0, 0.0735, 0.25]], "relaxed_in": "r²SCAN+rVV10", "before_relaxation": {"source": "a calculated one from the Open Quantum Materials Database", "space_group": "Cmcm", "cell": {"a": 4.389, "b": 15.164, "c": 11.004}, "sites": [["Ag", "4c", 0, 0.4715, 0.25], ["Ba", "4c", 0, 0.738, 0.25], ["Gd", "4a", 0, 0, 0], ["Te", "8f", 0, 0.3575, 0.0512], ["Se", "4c", 0, 0.0738, 0.25]]}}, "values": {"formation_energy_eV_per_atom": -1.597, "energy_above_hull_meV_per_atom": 1, "cohesive_energy_eV_per_atom": 4.5, "band_gap_eV": 1.16, "gap_is_direct": true, "least_direct_gap_eV": 1.16, "density_g_per_cm3": 6.73, "volume_Å3_per_atom": 30.29, "magnetic_order": "antiferromagnetic", "kind_of_order_is_decided_in_this_method": false, "net_moment_μB_per_formula_unit": 0.0, "formation_energy_with_spin_orbit_eV_per_atom": -1.592, "band_gap_with_spin_orbit_eV": 0.99, "dimensions_of_bonding": 3, "is_polar": false, "nearest_neighbours_Å": {"Ag–Se": 2.68, "Ag–Te": 2.77, "Gd–Se": 2.95, "Ba–Se": 3.3}, "neighbours": {"Ag": "2 Se at 2.68 Å, 2 Te at 2.77 Å and 4 Gd at 3.56 Å [AgSe₂Te₂ tetrahedron, angles 103 to 113°]", "Ba": "2 Se at 3.30 Å and 6 Te (4 at 3.59 and 2 at 3.61 Å)", "Gd": "2 Se at 2.95 Å, 4 Te at 3.13 Å and 4 Ag at 3.56 Å [GdSe₂Te₄ octahedron, angles 86 to 94°]", "Te": "1 Ag at 2.77 Å, 2 Gd at 3.13 Å and 3 Ba (2 at 3.59 and 1 at 3.61 Å)", "Se": "2 Ag at 2.68 Å (113° apart), 2 Gd at 2.95 Å and 2 Ba at 3.30 Å"}, "shortest_distances_of_other_pairs_Å": {"Ag–Ba": 3.9}, "lowest_mixture_of_other_formulas": [{"formula": "BaGdAgTe3", "space_group": "Cmcm", "share_of_atoms": 0.5, "formation_energy_eV_per_atom": -1.483, "structure_is_by_analogy": true}, {"formula": "BaGd2Se4", "space_group": "Pnma", "share_of_atoms": 0.292, "formation_energy_eV_per_atom": -2.283, "structure_is_from": "the Materials Project"}, {"formula": "BaAg2Te2", "space_group": "Pnma", "share_of_atoms": 0.208, "formation_energy_eV_per_atom": -0.917, "structure_is_from": "the Materials Project"}], "energy_above_that_mixture_meV_per_atom": 1}, "notes_on_the_results": {"notes": ["Through its 2 Te and 2 Se, Ag shares edges with 3 Ba and 4 Gd, and corners with 2 Ag (Ag–Se–Ag 113°) and 4 Ba. Through its 6 Te and 2 Se, Ba shares faces with 2 Ba, edges with 3 Ag, 4 Ba and 6 Gd, and corners with 4 Ag and 4 Gd. Through its 4 Te and 2 Se, Gd shares edges with 4 Ag, 6 Ba and 2 Gd, and corners with 4 Ba and 2 Gd (Gd–Se–Gd 137°).", "The formation energy is relative to fcc Ag, bcc Ba, ferromagnetic hcp Gd, trigonal Te and trigonal Se.", "The magnetic order is undecided, since the lowest states are too close to rank with confidence.", "The gap depends on the order: in r²SCAN+rVV10 and on the same k-points, another state, with a net moment of 7.0 μB per formula unit, has a gap that is 0.22 eV narrower.", "Its band edges weren't searched for again with spin–orbit coupling, so its gap with that may be too wide."], "on_the_method": {"known_error": "On compounds with a large volume per atom in our tests, it missed measured formation enthalpies by 0.06 eV per atom and volumes by 1.7% on average. Its competing phases and elements may have used any of our builds. Put on one zero, their energies agreed within 0.13 meV per atom in nine of ten, but about one magnetic run in fifty ended in another state."}}, "run_times": {"relaxation_and_ground_state": ["The learned potential PET-OMat, first guess at the structure, which DFT may not use (12 atoms): 11 s on 4 vCPUs (AMD EPYC).", "r²SCAN+rVV10 single point, 9 runs (spin-polarised): from 28 s (12 atoms, 24 k-points, light settings) to 74 s (24 atoms, 12 k-points, light settings) on 4 vCPUs (Intel Xeon), summing to 6.7 min.", "r²SCAN+rVV10 single point, 7 runs (spin-polarised): from 15 s (24 atoms, 12 k-points, light settings) to 2.5 min (24 atoms, 90 k-points) on 16 vCPUs (Intel Xeon), summing to 4.7 min.", "r²SCAN+rVV10 relaxation (12 atoms, 45 k-points, spin-polarised, 5 steps): 23 s on 16 vCPUs (Intel Xeon).", "r²SCAN+rVV10 single point with band energies, 3 runs (24 atoms, spin-polarised): from 26 s (12 k-points, bands at 9 k-points) to 1.8 min (90 k-points, bands at 45 k-points) on 16 vCPUs (Intel Xeon), summing to 3.5 min.", "r²SCAN+rVV10+SOC single point with band energies (24 atoms, 12 k-points, bands at 9 k-points): 1.9 min on 16 vCPUs (Intel Xeon).", "Together these used 3.3 vCPU-hours."]}}